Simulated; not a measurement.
{"formula": "Tl3Bi2CrS6", "space_group": "C2/m", "property": "effective masses", "method": {"name": "r²SCAN+rVV10 without spin–orbit coupling or phonons, as the bare bands' conductivity masses, averaged over each edge's carriers at 300 K", "program": "The DFT code and BoltzTraP2 26.3.1", "known_error": "We have no test on magnets, whose masses depend strongly on the functional."}, "notes": ["A carrier's mass is the harmonic mean over directions.", "The distance to the next band is the least at one k-point, among the states within 0.1 eV of the edge.", "Spin–orbit coupling on its heavy atoms can change the masses markedly.", "The moments are held in their order, which a real crystal may have lost at 300 K. Another order, even of nearly the same energy, can halve or double a heavy mass.", "The remaining notes are on the crystal's structure and ground state.", "The ground state's two gaps alone don't show whether spin–orbit coupling has inverted the bands.", "Without spin–orbit coupling, the gap in r²SCAN+rVV10 of a compound of Pb, Bi or Po can be far wider than the real one, as it is in PbTe and Bi₂Te₃.", "With spin–orbit coupling a gap in r²SCAN+rVV10 is usually too narrow, unless the bands are inverted, so it needn't be nearer the real one than the gap without.", "r²SCAN+rVV10 can choose the wrong magnetic order, or give one to a crystal that really has none."], "values": {"electron_mass_mₑ": 0.81, "electron_masses_by_direction_mₑ": {"along b": 0.67, "at 7° from the normal to the ab plane": 0.7, "at 7° from a": 1.3}, "electron_density_of_states_mass_mₑ": 1.7, "effective_density_of_conduction_states_at_300_K_per_cm3": 5.6e+19, "distance_to_the_next_conduction_band_of_its_spin_eV": 0.13, "hole_mass_mₑ": 0.73, "hole_masses_by_direction_mₑ": {"at 3° from the normal to the ab plane": 0.57, "along b": 0.84, "at 3° from a": 0.88}, "hole_density_of_states_mass_mₑ": 0.74, "effective_density_of_valence_states_at_300_K_per_cm3": 1.6e+19, "distance_to_the_next_valence_band_of_its_spin_eV": 0.09}, "structure": {"cell": {"a": 6.847, "b": 11.73, "c": 7.658, "beta": 106.78}, "sites": [["Tl", "2a", 0, 0, 0], ["Tl", "4g", 0, 0.3245, 0], ["Bi", "4h", 0, 0.1667, 0.5], ["Cr", "2d", 0, 0.5, 0.5], ["S", "4i", 0.2738, 0, 0.7068], ["S", "8j", 0.2105, 0.3522, 0.6934]], "relaxed_in": "r²SCAN+rVV10", "starting_structure": "a calculated one from the Alexandria database"}, "ground_state": {"method": "r²SCAN+rVV10", "program": "dft", "energy_above_hull_meV_per_atom": 35, "magnetic_order": "antiferromagnetic"}, "notes_on_the_results": {"notes": ["The magnetic cell is twice as large as the crystal's primitive cell. That folds the bands, so the next band can be the same one, brought from another wavevector."]}, "run_times": {"this_property": ["r²SCAN+rVV10 single point with band energies, 6 runs (24 atoms, 80 k-points, spin-polarised): from 32 s (bands at 30 k-points) to 4.0 min (bands at 320 k-points) on 16 vCPUs (Intel Xeon), summing to 13 min.", "BoltzTraP2, band interpolation and Boltzmann transport (24 atoms, 12 bands, 627 irreducible k-points): 14 s on 4 vCPUs (AMD EPYC).", "Together these used 3.6 vCPU-hours."]}}